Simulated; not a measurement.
{"formula": "C16H16Au2Cl4CuN10", "space_group": "C2/m", "property": "magnetic ground state among collinear orders", "method": {"name": "r²SCAN+rVV10", "program": "dft", "known_error": "On insulators without a U in our tests, it told rightly whether a magnet has a net moment or is an antiferromagnet in 124 of 135, missed measured ordered moments by 0.4 μB on average, and gave an order to 9 of 22 that really have none. Its competing phases and elements may have used one too. Put on one zero, their energies agreed within 0.13 meV per atom in nine of ten, but about one magnetic run in fifty ended in another state."}, "notes": ["The moments are spins alone, and a site's is that within a sphere whose radius is about 0.4 of its atom's shortest bond.", "A label such as N1 counts that element's sites, in the structure's order.", "The values with spin–orbit coupling rest on a further run, with no atom moved and the spins started along c. All the others leave it out.", "Without a U, the gap in r²SCAN+rVV10 of a compound with moments on an open d shell can be several times too narrow."], "caution": "Some of these results are doubtful; see the notes after them.", "structure": {"cell": {"a": 18.907, "b": 6.727, "c": 13.49, "beta": 131.52}, "sites": [["Cu", "2a", 0, 0, 0], ["Au", "4i", 0.3, 0, 0.4861], ["C", "4i", 0.0144, 0, 0.6609], ["C", "4i", 0.1128, 0, 0.7243], ["C", "4i", 0.1745, 0, 0.302], ["C", "4i", 0.1989, 0, 0.0325], ["C", "4i", 0.2959, 0, 0.0904], ["C", "4i", 0.4246, 0, 0.668], ["C", "8j", 0.0809, 0.3972, 0.0711], ["N", "4g", 0, 0.2964, 0], ["N", "4i", 0.1036, 0, 0.1939], ["N", "4i", 0.121, 0, 0.9854], ["N", "4i", 0.1919, 0, 0.7769], ["N", "4i", 0.4973, 0, 0.775], ["H", "4i", 0.0309, 0, 0.4465], ["H", "4i", 0.299, 0, 0.0125], ["H", "8j", 0.0011, 0.1319, 0.3092], ["H", "8j", 0.1465, 0.3156, 0.1289], ["H", "8j", 0.1682, 0.3687, 0.8476], ["Cl", "4i", 0.2292, 0, 0.5747], ["Cl", "4i", 0.3746, 0, 0.4038]], "relaxed_in": "r²SCAN+rVV10", "starting_structure": "a measured one from the Crystallography Open Database"}, "values": {"magnetic_order": "antiferromagnetic", "kind_of_order_is_decided_in_this_method": true, "net_moment_μB_per_formula_unit": 0.0, "site_moments_μB": {"Cu": [0.68, -0.68], "N1": [0.07, -0.07], "N2": [0.03, -0.03]}, "with_spin_orbit": {"sizes_of_spin_moments_μB": {"Cu": 0.68}}, "without_it_on_the_same_k_points": {"sizes_of_spin_moments_μB": {"Cu": 0.68}}, "list_of_orders": [{"order": "the ground state's order (spins opposed in all of the Cu–Cu pairs at 6.73 Å, half at 10.03 Å and half at 10.66 Å)", "energy_meV_per_magnetic_atom": -2.7}, {"order": "spins opposed in none of the Cu–Cu pairs at 6.73 Å, all at 10.03 Å and none at 10.66 Å", "energy_meV_per_magnetic_atom": 0.0}, {"order": "parallel spins", "energy_meV_per_magnetic_atom": 0}, {"order": "spins opposed in none of the Cu–Cu pairs at 6.73 Å, none at 10.03 Å and all at 10.66 Å", "energy_meV_per_magnetic_atom": 0.0}]}, "ground_state": {"method": "r²SCAN+rVV10", "program": "dft", "energy_above_hull_meV_per_atom": 392}, "notes_on_the_results": {"notes": ["By their coarse meshes of k-points, the list's energies can be several meV off.", "Spins are opposed in all of the Cu–Cu pairs at 6.73 Å. The spins form alternating (110) layers, 6.1 Å apart. With its spins parallel, the net moment is 1.00 μB per formula unit, which counts the spin outside the spheres too.", "This is the lowest state found from six collinear starts. The list's distances and energies, per Cu, are from rougher runs with fewer k-points, on the structure relaxed from parallel spins. With the two compared states relaxed and with the full k-points, this state lies 2.7 meV per Cu below parallel spins. The list leaves out further states, from 0.0 up."]}}